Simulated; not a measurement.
{"formula": "Na2CuP2O7", "space_group": "C2/c", "property": "electric field gradients and quadrupole couplings", "method": {"name": "r²SCAN+U (U = 3 eV on Cu)", "program": "dft", "known_error": "In our tests on 74 crystals, none a known magnet or with a U, 83 quadrupole couplings lay typically 10% from the measured ones, but small ones can be far off, and in four salts with nearly degenerate d orbitals Fe's Mössbauer splittings were mostly 1.6 to 3 times too large."}, "notes": ["The gradients are for atoms at rest. Vzz is the tensor's principal value of largest size. A coupling is the size of eQVzz/h, for the isotope's tabulated quadrupole moment Q (Stone, IAEA, INDC(NDS)-0833, 2021). A site's number counts its element's sites in the structure's order.", "The gradients are those of the magnetic state, whose order, uneven filling of the orbitals or slight distortion can give a site a gradient or an asymmetry that the structure's symmetry forbids. Where it makes a site's atoms differ, the largest is given. An NQR line leaves out the hyperfine field of that order, which would split it.", "The remaining notes are on the crystal's structure and ground state.", "In our tests on ten oxides and oxychlorides of divalent Cu, the gap in r²SCAN with a U missed measured ones by 0.4 eV on average, and was from 1.0 too narrow to 0.4 too wide.", "r²SCAN+U can choose the wrong magnetic order, or give one to a crystal that really has none."], "caution": "The crystal's structure or ground state is in some doubt; see the notes after the results.", "values": {"sites": {"Na": {"Vzz_1e21_V_per_m2": -1.02, "asymmetry": 0.7, "isotope": "23Na", "quadrupole_coupling_size_MHz": 2.57, "highest_NQR_line_MHz": 1.39}, "Cu": {"Vzz_1e21_V_per_m2": -10.4, "asymmetry": 0.13, "Vzz_axis": "at 86° to its shortest bond (to O)", "isotope": "63Cu", "quadrupole_coupling_size_MHz": 55.6, "highest_NQR_line_MHz": 27.9}, "P": {"Vzz_1e21_V_per_m2": 5.25, "asymmetry": 0.61}, "O1": {"Vzz_1e21_V_per_m2": 11.9, "asymmetry": 0.78, "isotope": "17O", "quadrupole_coupling_size_MHz": 7.34, "highest_NQR_line_MHz": 2.01}, "O2": {"Vzz_1e21_V_per_m2": 9.31, "asymmetry": 0.63, "isotope": "17O", "quadrupole_coupling_size_MHz": 5.76, "highest_NQR_line_MHz": 1.62}, "O3": {"Vzz_1e21_V_per_m2": 9.19, "asymmetry": 0.52, "isotope": "17O", "quadrupole_coupling_size_MHz": 5.69, "highest_NQR_line_MHz": 1.63}, "O4": {"Vzz_1e21_V_per_m2": 8.04, "asymmetry": 0.04, "isotope": "17O", "quadrupole_coupling_size_MHz": 4.98, "highest_NQR_line_MHz": 1.49}}}, "structure": {"cell": {"a": 14.602, "b": 5.741, "c": 8.003, "beta": 114.71}, "sites": [["Na", "8f", 0.2293, 0.1394, 0.2984], ["Cu", "4a", 0, 0, 0], ["P", "8f", 0.1053, 0.3424, 0.8446], ["O", "4e", 0, 0.5174, 0.25], ["O", "8f", 0.1017, 0.2166, 0.0102], ["O", "8f", 0.1086, 0.1684, 0.7006], ["O", "8f", 0.1892, 0.4838, 0.3984]], "relaxed_in": "r²SCAN+U (U = 3 eV on Cu)", "starting_structure": "a measured one from the Crystallography Open Database"}, "ground_state": {"method": "r²SCAN+U", "program": "dft", "energy_above_hull_meV_per_atom": 0, "magnetic_order": "antiferromagnetic"}, "notes_on_the_results": {"notes": ["Among the atoms of Cu, Vzz lies along 2 different directions.", "By Löwdin's projections, Cu's d orbitals hold 9.24 electrons, and dxy + dx²−y² − (dxz + dyz)/2 − dz² is −0.66, with z along the axis of Vzz. These counts move charge from anions to cations, so they compare only between sites with like neighbours, and to about 0.03 electron. A positive imbalance makes Vzz more positive, but uneven p orbitals, which aren't counted, often outweigh it.", "The remaining notes are on the crystal's structure and ground state.", "In rougher runs, whose k-points may differ, another magnetic order has nearly the lowest one's energy, and a gap in r²SCAN+U that is about 0.3 eV narrower.", "The electrons with a U may settle in several states, and this is the lowest that a search found in this cell."]}, "run_times": {"this_property": ["r²SCAN+U single point with electric field gradients (24 atoms, 135 k-points, spin-polarised): 67 s on 16 vCPUs (AMD EPYC).", "r²SCAN+U single point (24 atoms, 135 k-points, spin-polarised): 66 s on 16 vCPUs (AMD EPYC).", "Together these used 35 vCPU-minutes."]}}